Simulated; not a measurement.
{"formula": "HoNiSb", "space_group": "F-43m", "property": "the gap in a hybrid made for molecules, with unscreened exchange at long range", "method": {"name": "a long-range corrected hybrid, starting from the crystal as relaxed in r²SCAN", "program": "dft", "settings": {"hybrid": "LC-wPBE"}, "run_in": "LC-ωPBE", "as_run": ["The DFT code calculated the crystal as relaxed in r²SCAN, with no atom moved, in LC-ωPBE, which has no exact exchange at short range and 100% at long range, on PBE."], "in_general": "CAM-B3LYP (Yanai et al., 2004) and LC-ωPBE (Vydrov and Scuseria, 2006) lack a crystal's screening. Spin–orbit coupling and zero-point motion are left out. Allowing for those, in our tests CAM-B3LYP's gaps were 1 to 3 eV too wide in semiconductors and main-group oxides, and LC-ωPBE's 4 to 5, reaching 5 and 7 with partly filled d shells. CAM-B3LYP was within about 1 eV in alkali halides and alkaline-earth fluorides. The DFT code gives the levels and the moments. Our own scripts find the band edges, taking levels between the k-mesh's points from a like hybrid of shorter range.", "caveats": ["The 4f electrons of Ho are held in the core, so these bands lack their levels, some of which may really lie inside a gap.", "Our PAW files hold the 4f electrons of Ho in the core, as those of a trivalent ion, so its 4f moments and levels are left out unless a method treats that shell by name."]}, "notes": ["The DFT code calculated the crystal as relaxed in r²SCAN, with no atom moved, in LC-ωPBE, which has no exact exchange at short range and 100% at long range, on PBE.", "The 4f electrons of Ho are held in the core, so these bands lack their levels, some of which may really lie inside a gap."], "values": {"band_gap_by_LC-ωPBE_in_eV": 4.0}, "structure": {"cell": {"a": 6.286}, "sites": [["Ho", "4a", 0, 0, 0], ["Ni", "4c", 0.25, 0.25, 0.25], ["Sb", "4b", 0.5, 0.5, 0.5]], "relaxed_in": "r²SCAN", "starting_structure": "a measured one from the Crystallography Open Database"}, "notes_on_the_results": {"notes": ["Band gap (LC-ωPBE): 4.00 eV, indirect, from Γ to X. The least direct gap is 5.10 eV, at Γ. r²SCAN's own gap is 0.40 eV, and its least direct gap is 1.32 eV."]}, "run_times": {"this_calculation": ["LC-ωPBE single point (3 atoms, 6×6×6 k-mesh): 12 s on 16 vCPUs (AMD EPYC).", "The DFT code, double-range-separated hybrid single point with band energies (3 atoms, 6×6×6 k-mesh, bands at 1 k-point): 11 s on 16 vCPUs (AMD EPYC).", "Together these used 6.1 vCPU-minutes."]}}